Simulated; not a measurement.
{"formula": "Nd2O3", "space_group": "Ia-3", "property": "orbital make-up of the electronic states", "method": {"name": "r²SCAN, with Löwdin's projections of the states", "program": "our DFT code", "known_error": "In our tests on 61 crystals, our DFT code and VASP agreed within 0.05 eV on a centre and 1 point on a share nine times in ten, but another choice of orbitals often changes a share by 10 to 60% of itself, and typically moves a centre by 0.1 eV, or by 0.3 for an early metal's d and 0.7 for a metal's p."}, "notes": ["Our DFT code projects the states on free atoms' orbitals, made orthogonal by Löwdin's method, and our own script averages over energy, so counts and shares are approximate.", "A shell's centre is the mean energy of the middle 80% of its filled states, over all its element's atoms, and its marks are the means around their 10% and 90% points. Its count includes its share of the bonds, so a formally empty shell has one too.", "What a shell has below the lowest energy that is counted, as in the 2s bands of N, O and F, is left out, so its count can be short.", "Energies are from the valence-band top, and states are counted down to −12 eV. A shell may have gaps between its marks, so its centre is a mean and needn't be a level. Weight in a distant band can pull a mark far out, and the centre too.", "The shares of the highest filled and the lowest empty state are means over any states that are degenerate with them. Those within 0.3 eV can differ, since a flatter band nearby can outweigh that state.", "The d shell of Nd is wide enough to take in part of the neighbours' states, so its weight in the filled states can be too high.", "The remaining notes are on the crystal's structure and ground state.", "Nd is calculated as trivalent, with its 4f electrons held in the core, so their moment and levels are left out. Its PAW file is pslibrary's, regenerated with an added f projector that was set by agreement with VASP.", "The gap in r²SCAN is usually too narrow, but the 4f levels that are left out, above all Pr's and Tb's, can really lie inside a wide gap, and make the real one narrower still."], "caution": "Some of these results are doubtful; see the notes after them.", "structure": {"cell": {"a": 11.14}, "sites": [["Nd", "8a", 0, 0, 0], ["Nd", "24d", 0.2807, 0, 0.25], ["O", "48e", 0.1004, 0.1406, 0.6286]], "relaxed_in": "r²SCAN", "starting_structure": "a calculated one from the Materials Project"}, "values": {"filled_shells": {"Nd 5d": {"electrons_per_atom": 1.2, "centre_eV": -1.69, "lower_mark_eV": -2.4, "upper_mark_eV": -0.7}, "O 2p": {"electrons_per_atom": 4.9, "centre_eV": -1.13, "lower_mark_eV": -2.2, "upper_mark_eV": -0.2}}, "shares_within_0.3_eV_of_the_valence_band_top_percent": {"O 2p": 93, "Nd 5d": 3, "the rest": 4}, "shares_within_0.3_eV_of_the_conduction_band_bottom_percent": {"Nd 5d": 36, "O 2p": 9, "the rest": 54}, "shares_of_the_highest_filled_state_percent": {"O 2p": 96, "Nd 5d": 1, "the rest": 3}, "shares_of_the_lowest_empty_state_percent": {"Nd 5d": 21, "O 2p": 7, "the rest": 73}}, "ground_state": {"method": "r²SCAN", "program": "our DFT code", "energy_above_hull_meV_per_atom": 0, "magnetic_order_without_4f_moments": "none"}, "notes_on_the_results": {"notes": ["The rest of the states lies in shells that aren't named, such as most elements' outer s, or in no orbital, as between the atoms. At the conduction-band bottom it is so large that the named shells are a poor description. Most metals' empty p shells aren't projected on, so their neighbours' counts and shares take in part of that weight."]}, "run_times": {"this_property": ["Our DFT code, r²SCAN single point with density of states (40 atoms, 4×4×4 k-mesh, 7×7×7 k-mesh for the density of states): 50 s on 16 vCPUs (AMD EPYC)."]}}